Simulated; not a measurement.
{"property": "hyperfine couplings of a paramagnetic defect, as ESR and ENDOR would see them", "host": "rock-salt MgO", "formula": "MgO", "defect": "B on a site of Mg next to Sc on a site of Mg", "symbol": "B_Mg–Sc_Mg", "charge": 1, "spin_S": "1/2", "method": "Every coupling is calculated by DFT, and not measured, in the plane-wave PAW program VASP 6.6.1 (a patched build), with the tensors as in Szász, Hornos, Marsman and Gali (Phys. Rev. B 88, 075202). Each is under its method's name: the screened hybrid HSE06; DD-PBE0, an unscreened hybrid with a share of 1/ε∞ = 0.333 of exact exchange (with ε∞ from r²SCAN in our DFT code); the meta-GGA r²SCAN; or the GGA PBEsol. With less exact exchange a trapped carrier tends to spread further. The cell has 160 sites, on r²SCAN's lattice from our DFT code, with the Γ point alone, a cutoff of 405 eV and the PAW files B, Mg_pv, O and Sc_sv. The starting structure and the spin came from an earlier search over sites, shapes and spins, in r²SCAN and HSE06 in our DFT code. HSE06 relaxed it at that spin, aiming at forces under 0.05 eV/Å. Each method was then made self-consistent at that one structure and spin, from HSE06's orbitals. The contact term includes VASP's perturbative term for the core's polarisation at B, O and Sc, which VASP finds with a GGA's potential in every method. It leaves out the frozen core's polarisation at Mg. The calculation is scalar-relativistic, with no spin–orbit coupling, and so has no g shift and no orbital term. It has no vibrations either. Nuclear spins, moments and abundances are from EasySpin's table, after Stone (IAEA INDC(NDS)-0658 and 0650).", "lab_check": "For nuclei other than transition-metal guests' own, the method passed its check against 73 measured couplings of 45 centres: HSE06's median error in a coupling's size was 7%, with 65 within 30%. DD-PBE0's was 7%, r²SCAN's 10% and PBEsol's 19%. HSE06's median error in 16 measured quadrupole couplings' sizes was 8%, and 58 of 71 centres had the point group of their source's model. Signs weren't checked, and many of the measured values were read from abstracts or from others' tables. Another 8 measured centres have no finished calculation.", "known_error": "In tests in HSE06 on a few centres, the largest coupling of the atom with the most spin changed by up to 7% in a cell twice as large (5 centres, in SiC, AlN, Si₃N₄ and HfO₂), by up to 3% with a higher cutoff and finer grids (9 centres), and by under 1% when relaxed further (10). In the first two of those tests, weaker couplings changed by up to 11% and 6%. All of those were at the Γ point. For five more centres in smaller cells of InGaZnO₄, In₂O₃ and ZnO, three of them at a mean-value point, the higher cutoff and finer grids changed none by over 4%. In narrower gaps the spin reaches further, and the errors are larger: for Se⁺ in Si, in PBEsol, 512 sites on a mesh changed the nearest Si's coupling by about 20%, and a weaker one by over a factor of two. Each PAW file was tested on a few small radicals or free ions, against all-electron X2C in PySCF in the same functional, with the coupling's operator by our own code. Each isotope below has VASP's error in a for the worst test with s-like spin, and for the worst with pure p or d spin, whose a comes from polarisation alone, where there was such a test. Those errors are percentages of the all-electron HSE06 value, and a positive one lies on the side away from zero. With p or d spin, much of r²SCAN's and PBEsol's difference from HSE06 in a is this error in the core's treatment, so b and the atoms' spins compare the functionals more fairly. The field gradients weren't tested in that way. Quadrupole couplings of B, Zn, Ga, Ge and In may be somewhat off. Searching 61 defects again, with three times the random moves, found a lower state at 7 of their 183 stable charges (4%).", "definitions": "Couplings are for H = S·A·I, with the state's whole spin S, and include the sign of the isotope's magnetic moment. The isotropic part a is the contact term. The axial part b is half of the dipolar principal value of largest size, so an axial tensor has a + 2b along its axis and a − b across it. At g = 2, 28.0 MHz splits a line by 1 mT. Vzz is the electric field gradient's principal value of largest size, and η is |Vxx − Vyy|/|Vzz|. In the methods other than HSE06, b and Vzz are from the principal values whose axes lie nearest to HSE06's. An atom's spin is the net spin, in electrons, of all the space that is nearer to it than to any other atom, so a vacancy's is shared among its neighbours. The parts by angular momentum are those within its PAW sphere, which misses much of a diffuse orbital and can take in some of a neighbour's. Places are in Å from the defect's middle. They and the axes are in the Cartesian frame of the primitive cell below. A small v is a vacancy.", "structure_in_HSE06": {"in_words": "One B lies 0.69 Å from a 6-fold site of Mg, with 3 O at 1.53 to 1.54 Å and 3 Mg at 2.53 Å. One Sc lies on a 6-fold site of Mg, with 6 O at 2.04 to 2.19 Å. Those two atoms are 3.45 Å apart.", "atoms_as_element_x_y_z_spin": ["B -1.21 0.21 1.21 0.66", "Sc 1.21 -0.21 -1.21 0.00", "O -0.91 -0.09 2.67 0.04", "O -2.67 -0.09 0.91 0.04", "O -0.91 1.69 0.91 0.05", "O 1.49 -0.20 0.81 0.04", "O -0.81 -0.20 -1.49 0.04", "O 1.28 -2.30 -1.28 0.00", "O 1.26 1.89 -1.26 0.00", "O 3.39 -0.20 -1.30 0.00", "O 1.30 -0.20 -3.39 0.00", "Mg -0.83 1.98 2.99 0.01", "Mg -2.99 1.97 0.83 0.01", "Mg -2.98 -0.19 2.98 0.01", "O -0.81 -2.50 0.81 0.04", "Mg -0.85 -2.30 -1.23 0.00", "Mg 1.23 -2.31 0.84 0.00", "Mg -0.86 1.87 -1.31 0.00", "Mg 1.31 1.87 0.86 0.00"]}, "spin_on_all_atoms_by_element": {"HSE06": {"B": 0.66, "Mg": 0.05, "O": 0.29, "Sc": 0.0}, "DD-PBE0": {"B": 0.67, "Mg": 0.04, "O": 0.29, "Sc": 0.0}, "r²SCAN": {"B": 0.66, "Mg": 0.05, "O": 0.29, "Sc": 0.0}, "PBEsol": {"B": 0.56, "Mg": 0.12, "O": 0.32, "Sc": 0.0}}, "isotopes": {"¹¹B": {"I": "3/2", "γ/2π_MHz/T": 13.663, "Q_barn": 0.04059, "natural_abundance_percent": 80.1, "tests_on_radicals": {"with s-like spin": {"all_electron_a_in_HSE06_MHz": 375, "VASP's_error_percent": {"HSE06": 1, "r²SCAN": 2, "PBEsol": 4}}, "with pure p spin": {"all_electron_a_in_HSE06_MHz": -22.0, "VASP's_error_percent": {"HSE06": 99, "r²SCAN": -81, "PBEsol": 5}}, "VASP's_error_in_b_in_HSE06_percent": 2}}, "⁴⁵Sc": {"I": "7/2", "γ/2π_MHz/T": 10.359, "Q_barn": -0.22, "natural_abundance_percent": 100.0, "tests_on_radicals": {"with pure d spin": {"all_electron_a_in_HSE06_MHz": -230, "VASP's_error_percent": {"HSE06": 3, "r²SCAN": -24, "PBEsol": 4}}, "with s-like spin": {"all_electron_a_in_HSE06_MHz": 1569, "VASP's_error_percent": {"HSE06": -4, "r²SCAN": 1, "PBEsol": -4}}, "VASP's_error_in_b_in_HSE06_percent": 13}}, "¹⁷O": {"I": "5/2", "γ/2π_MHz/T": -5.774, "Q_barn": -0.0256, "natural_abundance_percent": 0.038, "tests_on_radicals": {"with s-like spin": {"all_electron_a_in_HSE06_MHz": -275, "VASP's_error_percent": {"HSE06": 3, "r²SCAN": 15, "PBEsol": 6}}, "with pure p spin": {"all_electron_a_in_HSE06_MHz": -58.8, "VASP's_error_percent": {"HSE06": 5, "r²SCAN": 69, "PBEsol": 19}}, "VASP's_error_in_b_in_HSE06_percent": 2}}, "²⁵Mg": {"I": "5/2", "γ/2π_MHz/T": -2.608, "Q_barn": 0.199, "natural_abundance_percent": 10.0, "tests_on_radicals": {"with s-like spin": {"all_electron_a_in_HSE06_MHz": -177, "VASP's_error_percent": {"HSE06": 0, "r²SCAN": -6, "PBEsol": 0}}, "VASP's_error_in_b_in_HSE06_percent": 1}}}, "about_the_shells": "No symmetry was imposed on the runs. The approximate point group has those of the crystal's operations that keep the nearby atoms within 0.07 Å (0.2 Å in a flexible network, if its bonds match), and the main spins and their couplings within 15%, in HSE06 or on a mesh if one was run. Spins and tensors are averaged over it, since the supercell and its k-point often have less symmetry than the defect. Where they split like nuclei by more than that, the group found is too low. A shell is the nuclei of one element that lie about as far from the defect's middle and whose principal values match within about 5% of the largest, by symmetry or by chance. Its values are their mean, and its place, neighbours and axis are those of one of them. Only the defect's own atoms, those with the most spin and the most strongly coupled are given, and none that lies nearly as close to the defect's image in the next cell. The values are for one frozen structure, whose spin can be gathered on fewer atoms than ESR finds. A real centre that hops or tunnels between like distortions shows their average, and one on another of the host's sites may differ.", "approximate_point_group": "Cs", "shells": [{"nucleus": "¹¹B", "count": 1, "role": "the defect's own and the one with the most spin in HSE06", "place_Å": "-1.21 0.21 1.21", "neighbours": "3 O at 1.53 to 1.54 Å and 3 Mg at 2.53 Å", "spin_on_each_atom": {"HSE06": 0.659, "DD-PBE0": 0.672, "r²SCAN": 0.658, "PBEsol": 0.556}, "spin_in_its_sphere_in_HSE06": {"s": 0.127, "p": 0.275}, "isotropic_a_MHz": {"HSE06": 641, "DD-PBE0": 651, "r²SCAN": 681, "PBEsol": 556}, "core's_part_of_a_in_HSE06_MHz": -35.4, "axial_b_MHz": {"HSE06": 37.9, "DD-PBE0": 38.9, "r²SCAN": 38.2, "PBEsol": 30.9}, "principal_values_in_HSE06_MHz": [717, 603, 603], "axis_of_b_in_HSE06": "0.59 -0.56 -0.59", "quadrupole_coupling_eQVzz/h_MHz": {"HSE06": -1.43, "DD-PBE0": -1.53, "r²SCAN": -1.51, "PBEsol": -0.78}, "η_in_HSE06": 0.09}, {"nucleus": "⁴⁵Sc", "count": 1, "role": "the defect's own", "place_Å": "1.21 -0.21 -1.21", "from_the_nearest_atom_with_the_most_spin_Å": 3.45, "neighbours": "6 O at 2.04 to 2.19 Å", "spin_on_each_atom": {"HSE06": -0.001, "DD-PBE0": -0.001, "r²SCAN": -0.002, "PBEsol": 0.001}, "spin_in_its_sphere_in_HSE06": {"d": -0.003}, "isotropic_a_MHz": {"HSE06": -1.19, "DD-PBE0": -2.11, "r²SCAN": -2.97, "PBEsol": 4.97}, "core's_part_of_a_in_HSE06_MHz": 0.43, "axial_b_MHz": {"HSE06": 0.46, "DD-PBE0": 0.44, "r²SCAN": 0.26, "PBEsol": 0.45}, "principal_values_in_HSE06_MHz": [-1.72, -1.59, -0.28], "axis_of_b_in_HSE06": "-0.71 0.04 0.71", "quadrupole_coupling_eQVzz/h_MHz": {"HSE06": 11.0, "DD-PBE0": 11.1, "r²SCAN": 11.2, "PBEsol": 10.8}, "η_in_HSE06": 0.96}, {"nucleus": "¹⁷O", "count": 1, "place_Å": "-0.91 1.69 0.91", "from_the_nearest_atom_with_the_most_spin_Å": 1.54, "neighbours": "1 B at 1.54 Å and 5 Mg at 2.10 to 2.38 Å", "spin_on_each_atom": {"HSE06": 0.047, "DD-PBE0": 0.048, "r²SCAN": 0.046, "PBEsol": 0.043}, "spin_in_its_sphere_in_HSE06": {"s": 0.007, "p": 0.023}, "isotropic_a_MHz": {"HSE06": -66.1, "DD-PBE0": -63.9, "r²SCAN": -72.3, "PBEsol": -75.4}, "core's_part_of_a_in_HSE06_MHz": 3.26, "axial_b_MHz": {"HSE06": -6.57, "DD-PBE0": -6.85, "r²SCAN": -6.58, "PBEsol": -5.29}, "principal_values_in_HSE06_MHz": [-79.2, -59.7, -59.3], "axis_of_b_in_HSE06": "-0.47 0.75 0.47", "quadrupole_coupling_eQVzz/h_MHz": {"HSE06": -4.27, "DD-PBE0": -4.28, "r²SCAN": -4.23, "PBEsol": -4.2}, "η_in_HSE06": 0.04}, {"nucleus": "¹⁷O", "count": 2, "place_Å": "-0.91 -0.09 2.67", "from_the_nearest_atom_with_the_most_spin_Å": 1.53, "neighbours": "1 B at 1.53 Å and 5 Mg at 2.09 to 2.40 Å", "spin_on_each_atom": {"HSE06": 0.043, "DD-PBE0": 0.043, "r²SCAN": 0.041, "PBEsol": 0.039}, "spin_in_its_sphere_in_HSE06": {"s": 0.006, "p": 0.02}, "isotropic_a_MHz": {"HSE06": -58.7, "DD-PBE0": -56.7, "r²SCAN": -64.8, "PBEsol": -67.6}, "core's_part_of_a_in_HSE06_MHz": 2.87, "axial_b_MHz": {"HSE06": -6.01, "DD-PBE0": -6.29, "r²SCAN": -6.02, "PBEsol": -4.77}, "principal_values_in_HSE06_MHz": [-70.7, -52.9, -52.5], "axis_of_b_in_HSE06": "-0.48 0.46 0.75", "quadrupole_coupling_eQVzz/h_MHz": {"HSE06": -4.3, "DD-PBE0": -4.31, "r²SCAN": -4.26, "PBEsol": -4.21}, "η_in_HSE06": 0.06}, {"nucleus": "¹⁷O", "count": 2, "place_Å": "1.49 -0.20 0.81", "from_the_nearest_atom_with_the_most_spin_Å": 2.76, "neighbours": "4 Mg at 1.98 to 2.12 Å and 1 Sc at 2.04 Å", "spin_on_each_atom": {"HSE06": 0.045, "DD-PBE0": 0.045, "r²SCAN": 0.044, "PBEsol": 0.043}, "spin_in_its_sphere_in_HSE06": {"s": 0.005, "p": 0.022}, "isotropic_a_MHz": {"HSE06": -43.2, "DD-PBE0": -42.7, "r²SCAN": -45.1, "PBEsol": -46.7}, "core's_part_of_a_in_HSE06_MHz": 3.16, "axial_b_MHz": {"HSE06": -4.89, "DD-PBE0": -5.0, "r²SCAN": -5.15, "PBEsol": -4.42}, "principal_values_in_HSE06_MHz": [-53.0, -38.4, -38.3], "axis_of_b_in_HSE06": "1.00 -0.01 -0.01", "quadrupole_coupling_eQVzz/h_MHz": {"HSE06": 1.54, "DD-PBE0": 1.57, "r²SCAN": 1.48, "PBEsol": 1.25}, "η_in_HSE06": 0.63}, {"nucleus": "¹⁷O", "count": 1, "place_Å": "-0.81 -2.50 0.81", "from_the_nearest_atom_with_the_most_spin_Å": 2.77, "neighbours": "5 Mg at 1.97 to 2.05 Å", "spin_on_each_atom": {"HSE06": 0.041, "DD-PBE0": 0.041, "r²SCAN": 0.04, "PBEsol": 0.04}, "spin_in_its_sphere_in_HSE06": {"s": 0.005, "p": 0.02}, "isotropic_a_MHz": {"HSE06": -40.3, "DD-PBE0": -39.6, "r²SCAN": -42.2, "PBEsol": -44.8}, "core's_part_of_a_in_HSE06_MHz": 2.93, "axial_b_MHz": {"HSE06": -4.58, "DD-PBE0": -4.68, "r²SCAN": -4.84, "PBEsol": -4.2}, "principal_values_in_HSE06_MHz": [-49.4, -35.7, -35.7], "axis_of_b_in_HSE06": "0.02 1.00 -0.02", "quadrupole_coupling_eQVzz/h_MHz": {"HSE06": 1.58, "DD-PBE0": 1.61, "r²SCAN": 1.52, "PBEsol": 1.29}, "η_in_HSE06": 0.07}, {"nucleus": "¹⁷O", "count": 1, "place_Å": "-2.94 1.93 2.94", "from_the_nearest_atom_with_the_most_spin_Å": 2.99, "neighbours": "6 Mg at 2.09 to 2.12 Å", "spin_on_each_atom": {"HSE06": 0.002, "DD-PBE0": 0.002, "r²SCAN": 0.002, "PBEsol": 0.004}, "spin_in_its_sphere_in_HSE06": {"s": 0.001}, "isotropic_a_MHz": {"HSE06": -7.12, "DD-PBE0": -5.72, "r²SCAN": -8.29, "PBEsol": -15.6}, "core's_part_of_a_in_HSE06_MHz": -0.14, "axial_b_MHz": {"HSE06": -0.36, "DD-PBE0": -0.35, "r²SCAN": -0.35, "PBEsol": -0.36}, "principal_values_in_HSE06_MHz": [-7.83, -6.76, -6.75], "axis_of_b_in_HSE06": "-0.58 0.57 0.58", "quadrupole_coupling_eQVzz/h_MHz": {"HSE06": 0.47, "DD-PBE0": 0.47, "r²SCAN": 0.47, "PBEsol": 0.4}, "η_in_HSE06": 0.04}, {"nucleus": "²⁵Mg", "count": 1, "place_Å": "-2.98 -0.19 2.98", "from_the_nearest_atom_with_the_most_spin_Å": 2.53, "neighbours": "6 O at 2.04 to 2.12 Å and 1 B at 2.53 Å", "spin_on_each_atom": {"HSE06": 0.006, "DD-PBE0": 0.005, "r²SCAN": 0.006, "PBEsol": 0.008}, "spin_in_its_sphere_in_HSE06": {"s": 0.002}, "isotropic_a_MHz": {"HSE06": -3.64, "DD-PBE0": -3.09, "r²SCAN": -3.75, "PBEsol": -6.34}, "axial_b_MHz": {"HSE06": -0.15, "DD-PBE0": -0.15, "r²SCAN": -0.14, "PBEsol": -0.13}, "principal_values_in_HSE06_MHz": [-3.94, -3.52, -3.46], "axis_of_b_in_HSE06": "-0.70 -0.09 0.70", "quadrupole_coupling_eQVzz/h_MHz": {"HSE06": -1.53, "DD-PBE0": -1.54, "r²SCAN": -1.47, "PBEsol": -1.15}, "η_in_HSE06": 0.38}], "agreement_between_methods": {"about": "Each is against HSE06. The overlap is 1 − Σ|s − s′|/Σ(|s| + |s′|) over all atoms, and is 1 where their spins are the same. The counts and the mean are over the shells above that have a principal value of 5 MHz or more in HSE06, and the mean is of the changes' sizes, in the principal value whose axis lies nearest to that of HSE06's largest.", "DD-PBE0": {"overlap_of_the_atoms'_spins": 0.98, "shells_with_the_same_sign_of_a": "6 of 6", "same_strongest_shell": true, "mean_change_in_the_largest_principal_value_percent": 4}, "r²SCAN": {"overlap_of_the_atoms'_spins": 0.99, "shells_with_the_same_sign_of_a": "6 of 6", "same_strongest_shell": true, "mean_change_in_the_largest_principal_value_percent": 8}, "PBEsol": {"overlap_of_the_atoms'_spins": 0.88, "shells_with_the_same_sign_of_a": "6 of 6", "same_strongest_shell": true, "mean_change_in_the_largest_principal_value_percent": 25}}, "host_crystal": {"space_group": "Fm-3m", "primitive_cell_Å": ["2.1019 -2.1019 0.0000", "-2.1019 0.0000 -2.1019", "2.1019 2.1019 0.0000"], "supercell_matrix": [[1, 4, 5], [-1, -2, 3], [3, -2, -1]], "nearest_image_Å": 12.6}, "run_times": ["a rough start in PBEsol or PBEsol+U, an HSE06 relaxation, and the couplings in HSE06 and then in the three other methods, in VASP (160 atoms): 4,244 s on 16 vCPUs (AMD EPYC)."]}